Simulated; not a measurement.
{"formula": "Cd4Te3Se", "space_group": "P-43m", "property": "core-level binding energy in X-ray photoemission", "of": {"line": "Te 3d5/2"}, "method": {"name": "HSE06 without the valence electrons' spin–orbit coupling, with a core electron taken out of one atom in a supercell of 32 atoms, and the valence electrons relaxed (ΔSCF)", "program": "dft", "known_error": "In our tests without moments, this calculation in HSE06 put 15 measured lines of elements past Ti too low by 0.4 to 2.8 eV, so only differences between one element's crystals should be set against measurements."}, "notes": ["The hole leaves the supercell charged. The DFT code adds 0.28 eV for its periodic images, with the electrons' permittivity of 7.3 that it gives in r²SCAN.", "Counted from the valence band's top, an energy tells as much of that top as of the atom's charge, and a spectrum that is counted from the Fermi level would lie higher.", "If the valence band's top is mainly of the p states of Te, spin–orbit coupling would raise it, and the energy with it, by tenths of an eV.", "The energies are the calculation's own, with no measured line to set their scale. In the supercell, the DFT code's search for a lower state of the electrons was off. Satellites, vibrations and surfaces are left out.", "The remaining notes are on the crystal's structure and ground state.", "Without spin–orbit coupling, a narrow gap in r²SCAN+rVV10 of a compound of Sb, Te, Hg or Tl can be too wide as well as too narrow.", "With spin–orbit coupling a gap in r²SCAN+rVV10 is usually too narrow, so it needn't be nearer the real one than the gap without."], "structure": {"cell": {"a": 6.414}, "sites": [["Cd", "4e", 0.2409, 0.2409, 0.2409], ["Te", "3c", 0, 0.5, 0.5], ["Se", "1a", 0, 0, 0]], "relaxed_in": "r²SCAN+rVV10", "starting_structure": "an ordered model of a disordered alloy, made by putting other elements into a structure from the Materials Project or the Crystallography Open Database and relaxing it with the learned potential PET-OMat"}, "values": {"binding_energy_from_the_valence_band_top_eV": 568.76, "counted_from": "the valence band's top"}, "ground_state": {"method": "r²SCAN+rVV10", "program": "dft", "energy_above_hull_meV_per_atom": 11, "magnetic_order": "none"}, "notes_on_the_results": {"notes": ["The same calculation in plain r²SCAN gives 571.69 eV. Part of that difference is the core's own, and alike in all of the element's crystals."]}, "run_times": {"this_property": ["HSE06 single point (8 atoms, 32 k-points): 18 s on 16 vCPUs (AMD EPYC).", "r²SCAN DFPT permittivity and Born charges with their ground state (8 atoms, 128 k-points, 432-point k-mesh for the density and further k-points of its own for the field's response): 1.9 min on 16 vCPUs (AMD EPYC).", "pydefect, image-charge correction: 2 s on 4 vCPUs (AMD EPYC).", "HSE06 ΔSCF core-level binding energy from a ground state and a spin-polarised core-hole run (32 atoms, 2×2×2 k-mesh): 13 min on 32 vCPUs (AMD EPYC).", "r²SCAN+rVV10 single point (8 atoms, 32 k-points): 7 s on 4 vCPUs (AMD EPYC).", "r²SCAN single point (8 atoms, 32 k-points): 13 s on 4 vCPUs (AMD EPYC).", "r²SCAN ΔSCF core-level binding energy from a ground state and a spin-polarised core-hole run (32 atoms, 2×2×2 k-mesh): 49 s on 16 vCPUs (AMD EPYC).", "Together these used 7.8 vCPU-hours."]}}